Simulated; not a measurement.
{"formula": "Mn3VO6", "space_group": "Cmc2_1", "property": "altermagnetism and spin splitting", "method": {"name": "r²SCAN+U (U = 1.7 eV on Mn and 1 eV on V)", "program": "dft", "known_error": "Its classing of a given order agreed with a second analysis for all 137 antiferromagnets in our tests, and r²SCAN overstated the largest splitting by 40% in the one metal that we set against photoemission (Yang et al., arXiv:2405.12575)."}, "notes": ["The remaining notes are on the crystal's structure and ground state.", "In our tests on oxides, the gap in r²SCAN with a U missed measured ones by 0.5 eV on average, and was about as often too wide as too narrow.", "r²SCAN+U can choose the wrong magnetic order, or give one to a crystal that really has none."], "values": {"is_altermagnet": true, "largest_spin_moment_within_a_sphere_μB": 4.16, "wave_type": "d", "mean_splitting_in_the_top_1_eV_of_filled_states_eV": 0.014, "mean_splitting_in_the_bottom_1_eV_of_empty_states_eV": 0.007, "largest_splitting_in_those_filled_states_eV": 0.109, "is_clearly_below_other_sorts_of_order": true, "best_other_order_less_best_altermagnet_meV_per_magnetic_atom": 1.0}, "structure": {"cell": {"a": 8.539, "b": 10.098, "c": 5.384}, "sites": [["Mn", "4a", 0, 0.0455, 0], ["Mn", "8b", 0.2032, 0.3765, 0.0528], ["V", "4a", 0, 0.3324, 0.5713], ["O", "4a", 0, 0.263, 0.8683], ["O", "4a", 0, 0.4996, 0.1143], ["O", "8b", 0.1505, 0.0083, 0.2565], ["O", "8b", 0.163, 0.2826, 0.4129]], "relaxed_in": "r²SCAN+U (U = 1.7 eV on Mn and 1 eV on V)", "starting_structure": "a calculated one from the Alexandria database"}, "ground_state": {"method": "r²SCAN+U", "program": "dft", "energy_above_hull_meV_per_atom": 44, "magnetic_order": "antiferromagnetic"}, "notes_on_the_results": {"notes": ["In the calculated order, spins are opposed in all of the Mn1–Mn1 pairs at 2.84 Å and in none of the Mn1–Mn2 pairs at 3.07 Å. An element's sites are numbered as they come in the structure. The real crystal's pattern can be another.", "It is an altermagnet, of d-wave type. No translation or inversion takes one spin's atoms to the other's, but a twofold screw rotation does. So the two spins' bands are split, with a sign that changes across two surfaces through Γ. Of the orders that were searched, the best that isn't an altermagnet lies 1 meV per Mn higher. That compares the best order of each sort on the structure and k-points of the search's rougher runs, and so leaves out what each gains by relaxing. An order that alternates from cell to cell is no altermagnet. For each of the 5 distinct ways to double the cell, the one that is most like this order was also run, with no atom moved from this order's own relaxed structure. The lowest of those, which alternates across the (110) planes, lies 1.1 meV per Mn higher. The energy that is given for the best other order counts the lowest of the doubled cells too.", "The splittings leave out spin–orbit coupling, and are between each band and the same band of the other spin at its k-point. A mean splitting is over a mesh of 1,009 k-points that is skewed to keep off the planes where symmetry allows no splitting. The largest splitting found in the top 1 eV of the filled states is 0.11 eV, between −0.85 and −0.74 eV from the valence top, at a point near k = (0.08, 0.59, 0.34). Bands are paired in order of energy, which understates a splitting where they cross. Here k is in the reciprocal axes of the conventional cell."]}, "run_times": {"this_property": ["r²SCAN+U single point with band energies, 2 runs (20 atoms, 180 k-points, bands at 252 k-points, spin-polarised): 81 to 90 s each on 16 vCPUs (AMD EPYC).", "r²SCAN+U single point, 6 runs (spin-polarised): from 20 s (20 atoms, 128 k-points) to 87 s (40 atoms, 64 k-points) on 16 vCPUs (AMD EPYC), summing to 4.3 min.", "Together these used 1.9 vCPU-hours."]}}